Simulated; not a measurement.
{"material": "amorphous SiO₂/largely crystalline HfO₂ with an oxide layer of 75% Tl and 25% Ti", "family": "dipole layers between amorphous silica and largely crystalline hafnia", "design": {"dopant": "Tl", "codopant": "Ti", "share": 25}, "added_cations_1e14_per_cm2": {"Ti": 1.81, "Tl": 5.44}, "method": "Learned potentials made this structure. NEP89 quenched the two films, and PET-MAD relaxed them, and then, with every mass set to 25 u, melted the middle of the stack at 5000 K, held it at 3200 K for 4.5 ps, cooled it to 1400 K in 9 ps and then to 100 K, and relaxed it. r²SCAN at 500 eV (PAW, Γ point, dipole correction) then relaxed it for up to 12 steps, towards 0.12 eV/Å. Atoms tagged 0 stayed where the potentials put them, and those tagged 2 moved as one body. The undoped stacks' and crystalline oxides' values were calculated beforehand in the DFT code, with the same PAW files. A threshold shift is the vacuum step of a blank, which is the same stack with a layer of HfO₂, less this stack's.", "check_against_measurements": "This method missed its check: for six elements, differences between mean shifts were 0.32 V off, where 0.25 was allowed and predicting no change gives 0.44. That supports a large change's direction, and not its size. The other quantities are unchecked. Measured with Ti alone, in other stacks: about +0.25 V for 1 nm of its oxide (Maeng et al., Applied Physics Letters 96, 082905, 2010). No measured shift was compared for Tl.", "limits": "There is no silicon channel, gate metal or fixed charge, and the layer was put at the interface by hand. The potentials have no explicit long-range electrostatics. PET-MAD's energies favour large dipoles more than r²SCAN's do, so it probably exaggerates differences between layers. The slab's free faces can set its gap. The melt's height is fixed by an assumed volume for each oxide, which the added thickness mostly repeats.", "note": "This is one small glass. Its step scatters from glass to glass by 0.6 to 1.2 V, depending on the layer, so only the mean of many is a prediction. A state's shares are as the DFT code divides it among the atoms, and another division would give other shares.", "zero_of_the_shifts": "The blank only adds HfO₂ to HfO₂, which should shift nothing, yet its vacuum step lies 0.26 ± 0.05 V from that of the stack with no layer, for an unknown cause. So the zero of these shifts is unsure by about that much, and those from the blank were mostly more negative than the measured ones.", "threshold_shift_of_all_cells_V": {"mean": -0.962, "standard_error": 0.072, "cells": 125, "mean_from_the_stack_with_no_layer": -0.69}, "r2SCAN": {"vacuum_step_hafnia_less_silica_eV": 0.164, "slab_gap_eV": 2.619, "highest_filled_state_shares": {"O": 0.62, "Si": 0.03, "Hf": 0.01, "Tl": 0.33, "Ti": 0.0}, "lowest_empty_state_shares": {"O": 0.26, "Si": 0.0, "Hf": 0.06, "Tl": 0.07, "Ti": 0.61}, "threshold_shift_V": -0.96, "largest_force_left_eV_per_angstrom": 0.053, "dopants": {"Ti": {"effective_coordination_number": 4.3, "oxygen_bond_angstrom": 1.858, "share_of_its_oxygens_on_Si": 0.11, "share_of_its_oxygens_on_Hf": 0.89}, "Tl": {"effective_coordination_number": 3.17, "oxygen_bond_angstrom": 2.667, "share_of_its_oxygens_on_Si": 0.6, "share_of_its_oxygens_on_Hf": 0.53}}, "Si_O_Si_bridges": 44, "oxygens_on_one_Si": 8, "O_O_bonds": 0}, "structure_from_the_learned_potentials": {"cell_angstrom": [10.5, 10.5, 29.0], "elements": "O Si O O Si O O O Si O O O Si Si O O Si O O Si Si Si O O O O O O O Si Si O O Si O Si Si O Si O O O O O O O Si O O Si O Si O Si O Si O O O Si O O O Si O O Si Si O O O O O O Hf O O Hf O Hf O Hf O O Hf O O O O O O Hf O O Hf Hf O O Hf O Hf O O O O O O Hf Hf Hf O Hf O Hf Hf O Hf O O O O Hf O O O Hf Hf O O Hf O O O Hf O O Hf O O O Hf O O O Tl Tl O O Tl Tl O Tl O O O Tl O Ti Ti", "tags": "111010011110011110000000011011011100110100001000111110100110100100001011222122221211212122112121111122112111112221121122112212211222121112221221111111111111111", "positions_angstrom": [[0.323, 7.962, 16.574], [8.445, 9.947, 12.23], [6.021, 6.217, 9.098], [5.727, 4.44, 7.304], [3.045, 7.937, 11.094], [9.86, 3.636, 5.904], [4.069, 10.345, 7.642], [9.33, 9.441, 10.537], [0.486, 1.499, 11.771], [6.745, 3.776, 9.566], [5.548, 5.166, 17.99], [3.89, 1.062, 5.3], [5.192, 7.603, 6.088], [6.132, 0.952, 10.967], [0.806, 4.953, 10.095], [3.243, 5.695, 9.079], [1.655, 6.093, 9.288], [2.062, 2.992, 5.653], [9.553, 6.292, 6.062], [6.739, 4.906, 8.461], [4.602, 10.347, 6.097], [10.162, 10.208, 6.53], [0.714, 2.523, 7.84], [4.682, 3.587, 5.216], [3.867, 2.398, 7.558], [7.674, 0.139, 13.693], [2.029, 1.203, 12.285], [0.279, 1.008, 5.732], [8.903, 2.232, 9.26], [8.869, 9.003, 9.147], [3.622, 2.554, 5.939], [1.715, 7.459, 10.191], [4.726, 0.921, 11.827], [7.43, 9.873, 15.104], [6.201, 0.14, 6.265], [4.479, 6.776, 8.932], [9.448, 8.747, 16.855], [0.605, 1.244, 10.185], [4.22, 1.172, 8.584], [3.137, 1.129, 9.788], [7.399, 4.626, 5.328], [4.439, 8.884, 5.39], [8.222, 4.952, 7.775], [5.248, 6.187, 5.293], [5.659, 1.133, 9.387], [1.017, 6.368, 7.769], [5.783, 4.693, 5.711], [9.318, 7.638, 8.398], [0.026, 5.63, 12.604], [10.404, 4.571, 11.445], [2.857, 9.514, 11.408], [3.208, 0.57, 11.319], [9.782, 0.6, 12.388], [8.778, 4.847, 6.228], [7.072, 10.185, 11.268], [7.301, 9.563, 6.767], [8.658, 9.953, 5.989], [0.314, 3.082, 12.033], [9.654, 10.107, 17.737], [10.303, 7.266, 7.153], [7.167, 2.174, 11.374], [10.142, 0.188, 8.084], [4.367, 7.405, 7.458], [7.983, 3.096, 10.313], [7.586, 9.566, 8.37], [0.325, 8.695, 6.499], [10.347, 1.604, 8.851], [0.586, 2.57, 6.224], [8.856, 4.278, 10.965], [6.732, 8.081, 6.365], [8.637, 8.458, 12.748], [4.315, 7.908, 10.05], [8.804, 9.411, 21.77], [5.305, 6.689, 21.969], [1.806, 8.163, 23.355], [6.962, 5.348, 20.197], [3.547, 1.767, 23.779], [0.052, 0.326, 22.249], [5.298, 4.159, 21.772], [0.052, 5.575, 22.256], [6.818, 2.995, 16.208], [5.307, 8.162, 23.359], [3.571, 5.239, 20.17], [2.552, 7.845, 18.645], [7.053, 0.325, 22.256], [1.967, 5.126, 17.898], [7.051, 1.764, 23.784], [7.283, 0.367, 16.359], [0.055, 9.458, 23.722], [1.803, 6.688, 21.967], [5.55, 5.437, 14.92], [8.867, 3.916, 19.594], [1.801, 1.439, 21.963], [0.139, 2.806, 19.708], [8.799, 2.911, 23.36], [1.606, 9.211, 19.669], [1.832, 0.128, 18.168], [8.85, 2.312, 18.061], [5.246, 4.162, 16.25], [3.292, 7.081, 12.388], [1.799, 2.91, 23.356], [7.058, 9.458, 23.732], [10.475, 8.091, 19.734], [8.426, 7.977, 17.848], [3.554, 7.018, 23.779], [7.116, 8.04, 20.0], [6.99, 2.903, 19.614], [5.198, 3.952, 19.694], [0.202, 1.492, 18.191], [1.964, 6.942, 16.974], [0.051, 1.764, 23.78], [3.553, 5.575, 22.254], [8.804, 6.689, 21.968], [3.49, 1.319, 18.658], [1.802, 4.162, 19.712], [8.802, 1.442, 21.966], [6.966, 1.744, 17.8], [4.767, 10.3, 17.732], [3.557, 9.461, 23.73], [0.056, 7.016, 23.783], [10.455, 0.157, 20.09], [8.897, 9.19, 19.637], [5.31, 9.409, 21.774], [5.303, 1.438, 21.97], [3.384, 3.395, 15.784], [8.806, 8.162, 23.356], [7.052, 5.574, 22.257], [0.081, 5.218, 20.178], [2.034, 2.671, 18.134], [3.552, 0.325, 22.253], [7.042, 4.207, 23.733], [1.809, 9.41, 21.769], [3.647, 10.312, 20.105], [5.299, 2.913, 23.358], [6.978, 0.105, 19.589], [5.007, 2.523, 18.007], [5.524, 9.276, 19.587], [8.793, 4.161, 21.775], [7.056, 7.015, 23.784], [1.799, 4.16, 21.773], [7.106, 6.463, 18.564], [0.044, 4.207, 23.729], [3.548, 4.21, 23.73], [3.578, 2.66, 20.124], [5.987, 6.962, 13.068], [1.707, 0.277, 15.079], [6.062, 8.948, 15.168], [5.567, 7.887, 17.981], [2.831, 4.855, 13.24], [9.365, 5.711, 14.971], [1.374, 5.384, 15.535], [0.414, 8.017, 13.096], [3.393, 8.001, 16.003], [0.522, 2.386, 16.215], [8.769, 8.97, 15.414], [8.412, 2.558, 14.355], [8.551, 5.189, 18.11], [4.877, 8.806, 16.581], [1.765, 3.791, 16.434]]}, "structure_after_r2SCAN": {"cell_angstrom": [10.5, 10.5, 29.0], "elements": "O Si O O Si O O O Si O O O Si Si O O Si O O Si Si Si O O O O O O O Si Si O O Si O Si Si O Si O O O O O O O Si O O Si O Si O Si O Si O O O Si O O O Si O O Si Si O O O O O O Hf O O Hf O Hf O Hf O O Hf O O O O O O Hf O O Hf Hf O O Hf O Hf O O O O O O Hf Hf Hf O Hf O Hf Hf O Hf O O O O Hf O O O Hf Hf O O Hf O O O Hf O O Hf O O O Hf O O O Tl Tl O O Tl Tl O Tl O O O Tl O Ti Ti", "tags": "111010011110011110000000011011011100110100001000111110100110100100001011222122221211212122112121111122112111112221121122112212211222121112221221111111111111111", "positions_angstrom": [[0.581, 7.842, 16.482], [8.494, 9.941, 12.208], [6.024, 6.221, 9.082], [5.727, 4.44, 7.304], [3.071, 7.925, 11.094], [9.86, 3.636, 5.904], [4.069, 10.345, 7.642], [9.374, 9.468, 10.507], [0.528, 1.501, 11.756], [6.764, 3.79, 9.574], [5.847, 5.048, 17.89], [3.89, 1.062, 5.3], [5.192, 7.603, 6.088], [6.161, 0.953, 10.954], [0.827, 4.944, 10.072], [3.254, 5.688, 9.065], [1.668, 6.093, 9.288], [2.062, 2.992, 5.653], [9.553, 6.292, 6.062], [6.739, 4.906, 8.461], [4.602, 10.347, 6.097], [10.162, 10.208, 6.53], [0.714, 2.523, 7.84], [4.682, 3.587, 5.216], [3.867, 2.398, 7.558], [7.786, 0.097, 13.679], [2.071, 1.208, 12.267], [0.279, 1.008, 5.732], [8.899, 2.225, 9.247], [8.874, 9.009, 9.142], [3.622, 2.554, 5.939], [1.742, 7.456, 10.183], [4.757, 0.897, 11.814], [7.654, 9.78, 15.074], [6.201, 0.14, 6.265], [4.479, 6.776, 8.932], [9.722, 8.66, 16.771], [0.634, 1.26, 10.166], [4.22, 1.172, 8.584], [3.149, 1.114, 9.786], [7.399, 4.626, 5.328], [4.439, 8.884, 5.39], [8.222, 4.952, 7.775], [5.248, 6.187, 5.293], [5.667, 1.142, 9.374], [1.017, 6.368, 7.769], [5.783, 4.693, 5.711], [9.318, 7.638, 8.398], [0.074, 5.64, 12.582], [10.448, 4.572, 11.441], [2.872, 9.5, 11.41], [3.236, 0.55, 11.314], [9.828, 0.591, 12.344], [8.778, 4.847, 6.228], [7.112, 10.194, 11.25], [7.301, 9.563, 6.767], [8.658, 9.953, 5.989], [0.365, 3.083, 12.015], [9.94, 10.004, 17.667], [10.303, 7.266, 7.153], [7.177, 2.182, 11.367], [10.142, 0.188, 8.084], [4.367, 7.405, 7.458], [8.003, 3.101, 10.32], [7.586, 9.566, 8.37], [0.325, 8.695, 6.499], [10.347, 1.604, 8.851], [0.586, 2.57, 6.224], [8.901, 4.27, 10.951], [6.732, 8.081, 6.365], [8.676, 8.433, 12.668], [4.327, 7.92, 10.032], [9.108, 9.298, 21.698], [5.609, 6.575, 21.897], [2.11, 8.05, 23.283], [7.262, 5.246, 20.116], [3.851, 1.654, 23.706], [0.356, 0.213, 22.176], [5.602, 4.046, 21.7], [0.356, 5.462, 22.183], [7.088, 2.913, 16.155], [5.611, 8.049, 23.287], [3.873, 5.135, 20.084], [2.829, 7.741, 18.537], [7.357, 0.211, 22.184], [2.296, 5.007, 17.804], [7.355, 1.651, 23.712], [7.53, 0.266, 16.334], [0.359, 9.345, 23.65], [2.107, 6.575, 21.895], [5.579, 5.253, 14.793], [9.166, 3.826, 19.522], [2.105, 1.326, 21.891], [0.419, 2.693, 19.676], [9.103, 2.798, 23.288], [1.905, 9.093, 19.594], [2.119, 0.019, 18.105], [9.151, 2.235, 17.972], [5.469, 4.002, 16.186], [3.353, 7.047, 12.359], [2.103, 2.797, 23.284], [7.362, 9.345, 23.66], [10.766, 7.982, 19.661], [8.693, 7.884, 17.752], [3.858, 6.905, 23.706], [7.41, 7.935, 19.93], [7.289, 2.802, 19.551], [5.485, 3.852, 19.626], [0.479, 1.37, 18.176], [2.231, 6.827, 16.879], [0.355, 1.65, 23.708], [3.857, 5.462, 22.182], [9.108, 6.576, 21.896], [3.774, 1.212, 18.608], [2.09, 4.06, 19.643], [9.106, 1.328, 21.894], [7.263, 1.655, 17.77], [5.003, 10.161, 17.664], [3.861, 9.347, 23.658], [0.36, 6.903, 23.711], [10.749, 0.045, 20.007], [9.188, 9.065, 19.563], [5.614, 9.296, 21.702], [5.607, 1.324, 21.898], [3.627, 3.138, 15.732], [9.11, 8.049, 23.284], [7.356, 5.461, 22.185], [0.391, 5.117, 20.087], [2.3, 2.554, 18.09], [3.856, 0.212, 22.181], [7.346, 4.093, 23.661], [2.113, 9.296, 21.697], [3.94, 10.198, 20.039], [5.603, 2.799, 23.286], [7.257, -0.001, 19.47], [5.291, 2.41, 17.946], [5.816, 9.159, 19.518], [9.097, 4.048, 21.703], [7.36, 6.901, 23.712], [2.103, 4.046, 21.701], [7.394, 6.351, 18.483], [0.348, 4.093, 23.657], [3.852, 4.096, 23.658], [3.881, 2.542, 20.071], [6.172, 6.886, 13.026], [2.36, 0.511, 15.102], [6.328, 8.805, 15.146], [5.835, 7.76, 17.929], [3.152, 4.799, 13.194], [9.639, 5.602, 14.95], [1.67, 5.252, 15.443], [0.461, 8.063, 13.14], [3.678, 7.816, 15.906], [0.816, 2.256, 16.144], [9.036, 8.926, 15.334], [8.848, 2.418, 14.544], [8.853, 5.098, 18.031], [5.117, 8.666, 16.541], [2.038, 3.667, 16.38]]}, "run_times": ["melt and quench of 2 cells with the learned potential PET-MAD, 64 runs (159 atoms): 1,997 to 5,311 s each on 4 vCPUs (AMD EPYC, Intel Xeon).", "r²SCAN relaxation, 125 runs (159 atoms): 112 to 1,273 s each on 16 vCPUs (AMD EPYC, Intel Xeon).", "HSE06 single point, 4 runs (159 atoms): 459 to 720 s each on 16 vCPUs (AMD EPYC)."]}